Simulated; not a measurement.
{"formula": "Sc4NiRh2Pd", "space_group": "R-3m", "property": "orbital make-up of the electronic states", "method": {"name": "r²SCAN, with Löwdin's projections of the states", "program": "our DFT code", "known_error": "In our tests on 61 crystals, our DFT code and VASP agreed within 0.05 eV on a centre and 1 point on a share nine times in ten, but another choice of orbitals often changes a share by 10 to 60% of itself, and typically moves a centre by 0.1 eV, or by 0.3 for an early metal's d and 0.7 for a metal's p."}, "notes": ["Our DFT code projects the states on free atoms' orbitals, made orthogonal by Löwdin's method, and our own script averages over energy, so counts and shares are approximate.", "A shell's centre is the mean energy of the middle 80% of its filled states, over all its element's atoms, and its marks are the means around their 10% and 90% points. Its count includes its share of the bonds, so a formally empty shell has one too.", "Energies are from the Fermi level, and states are counted down to −12 eV, or −17 for Sc 3d. A shell may have gaps between its marks, so its centre is a mean and needn't be a level. Weight in a distant band can pull a mark far out, and the centre too.", "Densities of states are of both spins, and are converged to about 5%, except beside narrow peaks and in dips. Those at the Fermi level are averaged over about 0.1 eV, so beside a steep edge they take in its tail.", "The rest of the states lies in shells that aren't named, such as most elements' outer s, or in no orbital, as between the atoms. Most metals' empty p shells aren't projected on, so their neighbours' counts and shares take in part of that weight.", "The d shell of Sc is wide enough to take in part of the neighbours' states, so its weight in the filled states and at the Fermi level can be too high."], "values": {"filled_shells": {"Sc 3d": {"electrons_per_atom": 1.8, "centre_eV": -2.54, "lower_mark_eV": -4.4, "upper_mark_eV": -0.5}, "Ni 3d": {"electrons_per_atom": 8.9, "centre_eV": -2.02, "lower_mark_eV": -3.0, "upper_mark_eV": -1.2}, "Rh 4d": {"electrons_per_atom": 8.4, "centre_eV": -2.89, "lower_mark_eV": -4.1, "upper_mark_eV": -1.8}, "Pd 4d": {"electrons_per_atom": 9.3, "centre_eV": -3.91, "lower_mark_eV": -4.6, "upper_mark_eV": -2.4}}, "states_at_the_fermi_level_per_eV_per_atom": 0.56, "mean_states_per_eV_per_atom_in_ranges_from_the_fermi_level": {"−1.5 to 0 eV": 0.48, "−0.3 to 0 eV": 0.55, "0 to 0.3 eV": 0.62, "0 to 1.5 eV": 0.9}, "shares_at_the_fermi_level_percent": {"Sc 3d": 39, "Rh 4d": 17, "Ni 3d": 12, "Pd 4d": 5, "the rest": 26}, "states_at_the_fermi_level_per_eV_per_atom_of_its_element": {"Sc 3d": 0.44, "Ni 3d": 0.56, "Rh 4d": 0.39, "Pd 4d": 0.21}}, "structure": {"cell": {"a": 4.552, "c": 22.314}, "sites": [["Sc", "6c", 0, 0, 0.1226], ["Sc", "6c", 0, 0, 0.3729], ["Ni", "3a", 0, 0, 0], ["Rh", "6c", 0, 0, 0.2503], ["Pd", "3b", 0, 0, 0.5]], "relaxed_in": "r²SCAN", "starting_structure": "a calculated one from the Alexandria database"}, "ground_state": {"method": "r²SCAN", "program": "our DFT code", "energy_above_hull_meV_per_atom": 19, "magnetic_order": "none"}, "notes_on_the_results": {"notes": ["Within 1.5 eV of the Fermi level the density of states, per eV and atom and averaged over about 0.1 eV, is highest (1.42) at +1.35 eV. Within 1.5 eV of the Fermi level it is lowest (0.34) at −0.65 eV."]}, "run_times": {"this_property": ["Our DFT code, r²SCAN single point with density of states (8 atoms, 9×9×9 k-mesh, 17×17×17 k-mesh for the density of states): 27 s on 16 vCPUs (AMD EPYC)."]}}